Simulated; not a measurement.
{"material": "amorphous Si₇₉Ca₂₁ oxynitride with 56% N", "family": "silicate glasses and oxynitrides", "design": {"base": "Si", "second": "Ca", "second_percent": 21, "third": null, "third_percent": 0, "fourth": null, "fourth_percent": 0, "nitrogen": 56}, "nominal_atomic_percent": {"Ca": 8.76, "N": 32.65, "O": 25.65, "Si": 32.94}, "method": "One cell of this glass, which learned potentials quenched from the melt and DFT then relaxed. One cell's values scatter about the glass's. Springs kept the hot anions from pairing. So fast a quench leaves more disorder than a real glass has, and the composition may really crystallise or unmix. VASP then calculated the cells in r²SCAN+rVV10 at one k-point, without spin. A cell counts as relaxed if no force is over 0.15 eV/Å. A learned potential proposes how the ions follow a strain or a field, and directions in which it slides are pinned. That can leave one cell's modulus a fifth too high. The moduli are Voigt's averages, an upper bound. Neighbours are counted within 1.32 times the cation's usual distance to its three nearest anions, and their means are over the cations. The mean bond length averages each kind of bond's median. The formation energy is from the elements' crystals and molecules, whose runs had their own cutoff and k-meshes, with no correction. The electrons' responses are plain r²SCAN's. The spectrum is of independent electrons on a finer mesh, with the empty bands raised by HSE06's shift. Tauc's line is fitted where α is 30,000 to 200,000 per cm, and no gap is given where it ends well below the cells' lowest transitions. The index is at 633 nm, from ε∞ in a finite field, with that spectrum's dispersion.", "check_against_measurements": {"summary": "Against measurements on dense films and bulk glasses of oxides and oxynitrides, this method's mean error, and its root-mean-square error in a change, were: density 1% low and 5% (45 cases); Young's modulus 18% low and 21% (29 cases); index 1% high and 3% (34 cases); dielectric constant κ 3% low and 37% (76 cases); Tauc gap 13% low and 23% (31 cases, and 1 with no value). Over amorphous materials of all sorts, they were 1% high and 2% for 50 bond lengths, and 1% high and 13% for 53 coordination numbers. No formation energy or thermal conductivity was compared.", "properties": {"density": {"bar": "met", "least_change_taken_as_resolved": "12%"}, "Young's modulus": {"bar": "missed, with an error in a change of 21% (23% among films), against a bar of 11% and 64% for predicting no change", "least_change_taken_as_resolved": "26%"}, "refractive index": {"bar": "missed, with an error in a change of 4.1% among films, against a bar of 3.5% and 19% for predicting no change", "least_change_taken_as_resolved": "7%"}, "dielectric constant κ": {"bar": "missed, with an error in a change of 37% (45% among films), against a bar of 15% and 90% for predicting no change", "least_change_taken_as_resolved": "57%"}, "Tauc gap": {"bar": "missed, with an error in a change of 23%, against a bar of 9% and 39% for predicting no change", "least_change_taken_as_resolved": "26%"}, "mean bond length": {"bar": "missed, with an error in a change of 2.7% among films, against a bar of 2% and 22% for predicting no change", "least_change_taken_as_resolved": "4%"}, "mean coordination number": {"bar": "missed, with an error in a change of 13% (15% among films), against a bar of 10% and 69% for predicting no change", "least_change_taken_as_resolved": "17%"}}}, "atoms_in_the_cell": {"Ca": 9, "N": 34, "O": 26, "Si": 34}, "density_g_per_cm3": 2.821, "youngs_modulus_gpa": 141.653, "mean_coordination": 4.395, "mean_bond_length_angstrom": 1.921, "formation_energy_ev_per_atom": -1.931, "static_dielectric_constant": 8.562, "refractive_index": 1.833, "tauc_gap_ev": 4.877, "bulk_modulus_gpa": 91.689, "shear_modulus_gpa": 57.003, "electronic_dielectric_constant": 3.279, "hse06_gap_between_levels_at_gamma_ev": 4.355, "failures": [], "structure_from_the_learned_potential": {"cubic_cell_side_angstrom": 10.93, "positions_angstrom": {"Ca": [[5.451, 1.563, 7.827], [2.647, 10.398, 4.401], [7.749, 9.029, 0.754], [10.335, 8.66, 3.173], [6.248, 5.415, 1.886], [4.173, 3.817, 4.87], [2.404, 9.554, 0.475], [3.009, 6.674, 8.039], [9.377, 3.69, 1.136]], "N": [[3.224, 6.915, 4.296], [1.081, 8.597, 5.126], [4.748, 6.084, 6.672], [6.536, 8.686, 2.665], [3.736, 7.985, 10.212], [10.271, 1.087, 0.929], [7.71, 0.831, 8.814], [5.467, 3.197, 1.901], [4.444, 8.834, 7.847], [0.748, 4.848, 8.426], [8.122, 4.694, 3.233], [5.723, 5.78, 4.146], [0.267, 7.854, 7.864], [5.798, 2.211, 10.119], [3.371, 2.79, 0.103], [4.3, 10.81, 6.31], [0.328, 2.004, 6.601], [5.666, 8.388, 5.231], [7.03, 5.002, 8.351], [1.651, 10.334, 7.345], [0.144, 9.537, 10.257], [3.762, 9.179, 2.621], [10.909, 5.641, 0.596], [3.664, 0.391, 9.12], [0.497, 6.405, 3.488], [2.068, 7.346, 1.499], [8.008, 5.527, 0.113], [8.066, 1.995, 2.487], [10.482, 1.046, 8.933], [7.078, 9.915, 7.018], [8.981, 3.114, 7.512], [10.162, 10.185, 6.707], [1.609, 0.779, 0.018], [5.407, 0.488, 2.863]], "O": [[9.421, 3.074, 4.749], [4.332, 6.573, 1.584], [9.281, 7.611, 1.414], [6.554, 2.638, 4.296], [1.165, 10.606, 2.58], [5.341, 3.456, 6.784], [0.905, 3.473, 10.873], [8.055, 7.129, 4.46], [7.408, 4.936, 5.994], [2.04, 2.423, 8.663], [6.187, 7.124, 9.626], [1.539, 2.309, 2.26], [8.561, 2.633, 10.211], [8.589, 1.042, 5.939], [8.738, 9.177, 9.053], [2.445, 3.732, 6.318], [5.414, 4.808, 10.631], [8.974, 10.17, 2.329], [9.778, 7.039, 9.737], [8.26, 9.551, 4.733], [1.226, 6.145, 6.181], [6.257, 9.606, 9.69], [9.535, 5.788, 7.077], [2.147, 4.727, 1.909], [7.658, 0.433, 0.51], [2.458, 5.675, 10.27]], "Si": [[8.533, 10.354, 6.104], [5.299, 9.809, 2.736], [0.588, 9.078, 6.645], [0.026, 0.27, 10.395], [7.384, 5.64, 4.395], [9.402, 6.489, 0.299], [5.134, 8.376, 9.379], [9.043, 1.953, 8.79], [5.038, 3.198, 0.272], [8.384, 4.703, 7.375], [1.47, 6.968, 4.734], [2.758, 1.567, 9.895], [0.923, 0.933, 1.636], [10.257, 8.508, 9.244], [0.141, 6.162, 7.417], [8.082, 3.124, 3.789], [3.245, 6.788, 0.318], [3.415, 7.532, 2.665], [9.633, 2.296, 6.123], [0.939, 4.953, 10.167], [4.822, 6.822, 5.127], [3.393, 10.397, 7.749], [0.286, 0.484, 7.45], [5.404, 9.498, 6.511], [5.887, 4.924, 7.025], [7.236, 1.544, 10.32], [2.098, 3.323, 1.097], [1.045, 6.023, 1.98], [7.468, 10.081, 8.657], [6.185, 1.948, 2.772], [6.735, 5.584, 9.931], [8.798, 0.666, 1.722], [7.109, 8.456, 4.224], [1.439, 3.255, 7.416]]}}, "structure_relaxed_by_dft": {"cubic_cell_side_angstrom": 10.913, "positions_angstrom": {"Ca": [[5.447, 1.563, 7.807], [2.643, 10.366, 4.386], [7.74, 8.996, 0.733], [10.285, 8.609, 3.189], [6.247, 5.415, 1.873], [4.153, 3.851, 4.868], [2.38, 9.531, 0.479], [3.006, 6.684, 8.021], [9.369, 3.673, 1.152]], "N": [[3.219, 6.888, 4.278], [1.096, 8.574, 5.12], [4.735, 6.084, 6.648], [6.521, 8.697, 2.636], [3.722, 7.972, 10.185], [10.247, 1.081, 0.936], [7.705, 0.829, 8.808], [5.486, 3.192, 1.881], [4.441, 8.816, 7.821], [0.748, 4.826, 8.41], [8.117, 4.69, 3.217], [5.731, 5.792, 4.13], [0.27, 7.838, 7.856], [5.779, 2.216, 10.078], [3.366, 2.783, 0.11], [4.291, 10.803, 6.297], [0.331, 2.014, 6.597], [5.651, 8.393, 5.202], [7.019, 5.018, 8.326], [1.646, 10.317, 7.334], [0.149, 9.508, 10.255], [3.749, 9.162, 2.612], [10.892, 5.627, 0.593], [3.667, 0.377, 9.115], [0.492, 6.389, 3.486], [2.068, 7.325, 1.487], [7.995, 5.503, 0.11], [8.05, 1.974, 2.507], [10.467, 1.042, 8.927], [7.069, 9.896, 7.011], [8.97, 3.119, 7.511], [10.144, 10.164, 6.696], [1.606, 0.774, 0.03], [5.371, 0.501, 2.911]], "O": [[9.408, 3.085, 4.747], [4.337, 6.564, 1.569], [9.257, 7.584, 1.413], [6.539, 2.652, 4.298], [1.158, 10.577, 2.59], [5.33, 3.458, 6.769], [0.896, 3.454, 10.86], [8.055, 7.143, 4.435], [7.402, 4.941, 5.971], [2.049, 2.408, 8.653], [6.184, 7.125, 9.628], [1.534, 2.297, 2.273], [8.543, 2.634, 10.214], [8.582, 1.05, 5.939], [8.719, 9.157, 9.067], [2.454, 3.713, 6.314], [5.394, 4.807, 10.602], [8.963, 10.129, 2.307], [9.763, 7.011, 9.715], [8.227, 9.566, 4.715], [1.244, 6.129, 6.176], [6.233, 9.603, 9.676], [9.532, 5.78, 7.038], [2.144, 4.715, 1.908], [7.621, 0.43, 0.519], [2.456, 5.657, 10.244]], "Si": [[8.519, 10.343, 6.096], [5.277, 9.806, 2.732], [0.591, 9.062, 6.632], [0.024, 0.26, 10.385], [7.392, 5.646, 4.377], [9.387, 6.464, 0.297], [5.121, 8.367, 9.357], [9.032, 1.957, 8.788], [5.03, 3.197, 0.262], [8.375, 4.705, 7.356], [1.472, 6.946, 4.726], [2.764, 1.555, 9.891], [0.914, 0.923, 1.644], [10.244, 8.487, 9.234], [0.152, 6.151, 7.407], [8.069, 3.124, 3.789], [3.242, 6.768, 0.307], [3.409, 7.514, 2.656], [9.624, 2.306, 6.118], [0.934, 4.935, 10.151], [4.818, 6.822, 5.108], [3.387, 10.383, 7.734], [0.288, 0.488, 7.438], [5.399, 9.494, 6.491], [5.875, 4.927, 7.009], [7.212, 1.542, 10.304], [2.094, 3.307, 1.103], [1.04, 6.01, 1.979], [7.455, 10.064, 8.65], [6.171, 1.947, 2.781], [6.725, 5.578, 9.912], [8.776, 0.654, 1.724], [7.09, 8.463, 4.196], [1.439, 3.249, 7.416]]}}, "run_times": ["melt and quench on the learned potential PET-MAD-S 1.6 (with VASP's single points, to correct its pressure), 6 runs (98 to 103 atoms): 5,725 to 6,172 s each on 4 vCPUs (AMD EPYC).", "r²SCAN+rVV10 relaxation in VASP, 6 runs (98 to 103 atoms): 343 to 948 s each on 16 vCPUs (AMD EPYC, Intel Xeon).", "r²SCAN response to a field in VASP, 4 runs (98 to 103 atoms): 988 to 3,851 s each on 16 vCPUs (AMD EPYC, Intel Xeon).", "r²SCAN+rVV10 force constants in VASP, 4 runs (98 to 103 atoms): 360 to 636 s each on 16 vCPUs (AMD EPYC, Intel Xeon).", "r²SCAN+rVV10 elastic constants in VASP, 6 runs (98 to 103 atoms): 658 to 954 s each on 16 vCPUs (AMD EPYC, Intel Xeon).", "HSE06 levels in VASP, 4 runs (98 to 103 atoms): 145 to 216 s each on 16 vCPUs (AMD EPYC).", "r²SCAN optical spectrum in VASP, 4 runs (98 to 103 atoms): 536 to 866 s each on 16 vCPUs (AMD EPYC)."]}